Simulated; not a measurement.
{"formula": "Au4InSn5", "space_group": "Immm", "property": "Mössbauer parameters", "of": {"nucleus": "119Sn"}, "method": {"name": "r²SCAN", "program": "dft", "known_error": "In our tests its isomer shifts missed 27 measured ones by 0.12 mm/s on average, and its splittings were typically a quarter off, and too large for tin(II)."}, "notes": ["The parameters are for atoms at rest. Velocities are for the γ ray of 23.87 keV. The splitting has the sign of eQVzz, for the excited level's tabulated quadrupole moment Q of −132 mb (Stone, IAEA, INDC(NDS)-0833, 2021). A site's number counts its element's sites in the structure's order.", "The isomer shift is against CaSnO₃ or SnO₂, from the density at the nucleus by a straight line that is fitted to the measured shifts of 27 sites. How well it ranks similar crystals hasn't been tested.", "Spin–orbit coupling is left out, which can move the gradients at and beside Au, In and Sn. In our tests it moved some heavy elements' by next to nothing, and Bi's in Bi₂Se₃ by over half."], "structure": {"cell": {"a": 4.389, "b": 7.406, "c": 15.721}, "sites": [["Au", "4g", 0, 0.2367, 0], ["Au", "4i", 0, 0, 0.292], ["In", "2b", 0, 0.5, 0.5], ["Sn", "2c", 0.5, 0.5, 0], ["Sn", "8l", 0, 0.28, 0.1722]], "relaxed_in": "r²SCAN", "starting_structure": "a calculated one from the Alexandria database"}, "values": {"sites": {"Sn1": {"isomer_shift_mm_per_s": 2.84, "quadrupole_splitting_mm_per_s": -1.35, "Vzz_1e21_V_per_m2": 15.9, "asymmetry": 0.37, "Vzz_axis": "along c (towards a neighbouring Au)"}, "Sn2": {"isomer_shift_mm_per_s": 2.29, "quadrupole_splitting_mm_per_s": 0.2, "Vzz_1e21_V_per_m2": -2.32, "asymmetry": 0.56, "Vzz_axis": "towards a neighbouring Au"}}, "mean_isomer_shift_mm_per_s": 2.4}, "ground_state": {"method": "r²SCAN", "program": "dft", "energy_above_hull_meV_per_atom": 57, "magnetic_order": "none"}, "notes_on_the_results": {"notes": ["At Sn2, a coarser mesh of k-points changes the quadrupole splitting by 0.02 mm/s.", "By Löwdin's projections, Sn1's valence shell holds 1.78 s and 2.39 p electrons, of which the p orbital along the axis of Vzz holds 0.68 electrons, and the two across it 0.85 each on average; Sn2's valence shell holds 1.64 s and 2.60 p electrons, of which the p orbital along the axis of Vzz holds 0.88 electrons, and the two across it 0.86 each on average. These counts move charge from anions to cations, so they compare only between sites with like neighbours, and to about 0.03 electron. In our tests an imbalance of under 0.2 electron followed the gradient poorly. In a few test crystals an s electron was worth about +3.6 mm/s of shift, and a p electron −0.4."]}, "run_times": {"this_property": ["r²SCAN single point with electric field gradients, 2 runs (10 atoms): 17 s (800 k-points) and 25 s (1,568 k-points) on 16 vCPUs (AMD EPYC).", "r²SCAN single point (10 atoms, 432 k-points): 14 s on 16 vCPUs (AMD EPYC).", "Together these used 15 vCPU-minutes."]}}